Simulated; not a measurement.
{"material": "ScGa₃ on Ge(110)", "family": "metallic compounds on silicon and germanium", "design": {"semiconductor": "Ge", "face": "(110)", "contact": "ScGa3"}, "name": "ScGa₃ on Ge(110)", "semiconductor": "Ge", "semiconductor_face": "(110)", "contact": "ScGa3", "contact_structure": "relaxed from COD 1523115", "contact_space_group": "Pm-3m", "spin": "none, so any magnetic order is left out", "terminating_element": null, "segregated_element": null, "method": "Periodic cells of alternating semiconductor and contact, each with two interfaces and its own orientation of the contact, which takes the strain. The learned potential PET-MAD chose each cell's endings and arrangement. Our DFT code then relaxed all but the semiconductor's middle in r²SCAN (PAW, 480 eV). A barrier joins r²SCAN's Fermi level to the bulk's HSE06 band edges through the electrostatic potential in that middle, with spin–orbit coupling in the valence edge. It and the interface energy are means of the cell's two interfaces. The interface energy is against the bulk semiconductor and the strained contact, whose strain energy is the learned potential's, at the chemical potentials given, which are in the middle of any range that is left free, and against the pure element for any added atoms. That with no reservoir has each cell at the potentials that favour it least, of those that the two crystals allow. A relaxation has settled once its forces are under 0.12 eV/Å and the next step promises under 0.03 eV, or once they are under 0.35 eV/Å and two steps have gained under 0.03 eV.", "check_against_measurements": {"summary": "This method failed its comparison with measurements on such contacts. Against published barriers of 12 compound contacts on Si and Ge, half of them sputtered nitrides and most with one reading, it was 0.30 eV off (root mean square). The difference between two contacts was 0.36 eV off, which is worse than the 0.26 eV of predicting none, and had the right sign in only 7 of 18 pairs that differ by 0.2 eV or more. Three of the nitrides, including the worst miss, had an amorphous layer at the interface, which the calculation lacks, but it fails without them too. SiGe and interface energies are unchecked. So these values are this method's, and aren't known to be a real contact's.", "properties": {}}, "known_limit": "In the comparison with measurements, six of the seven contacts on Ge whose electron barriers were calculated under 0.35 eV measure 0.49 to 0.60 eV. So a low calculated electron barrier on Ge, or a high one for holes, is probably not a real contact's.", "notes": ["every interface is clean and at 0 K; the search lets the outer 3 to 4 Å of each crystal mix, which for a reactive metal can take up most or all of the contact, as that may be only 11 Å thick", "the search is short and can miss the lowest arrangement, and the barriers have no image lowering or band bending", "the k-mesh is shifted to leave out the zone's centre, so states at a band's very edge aren't sampled; a negative barrier means that the Fermi level lies in the band, and its size is rough", "VASP supplied the band edges' small steps from the k-mesh to the true extrema, and the spin–orbit shift"], "caution": "Some of these results are doubtful; see the notes after them.", "electron_barrier_eV": 0.44, "hole_barrier_eV": 0.21, "hse06_band_gap_eV": 0.65, "interface_energy_J_per_m2": 0.42, "interface_energy_with_no_reservoir_J_per_m2": 1.04, "values_are": "means over the cells", "cells_without_a_result": 0, "barrier_standard_error_eV": 0.14, "barrier_standard_error_is": "from these cells' scatter", "chemical_potentials_against_the_elements_eV": {"Ge": 0.0, "Sc": -1.04, "Ga": -0.35}, "cells": [{"contact_face": "(110)", "contact_strains_percent": [-1.4, -1.4], "area_angstrom2": 45.6, "formula": "Ga26Ge52Sc12", "electron_barrier_eV": 0.23, "hole_barrier_eV": 0.42, "interface_energy_J_per_m2": 0.32, "k_mesh": [4, 4, 1], "largest_force_eV_per_angstrom": 0.113, "relaxation_settled": true, "thickest_mixed_layer_angstrom": 0.0, "contact_atoms": 38, "contact_atoms_over_3.6_angstrom_from_the_semiconductors": 28, "structure_from_the_learned_potential": {"lattice_angstrom": [[4.013, 5.676, 0.0], [-4.013, 5.676, 0.0], [-0.005, 5.665, 40.384]], "species": ["Ga", "Ga", "Sc", "Sc", "Ga", "Ga", "Ga", "Ga", "Sc", "Sc", "Ga", "Ga", "Sc", "Ge", "Ge", "Ge", "Ge", "Ge", "Ge", "Ge", "Ge", "Ge", "Ge", "Ge", "Ge", "Ge", "Ge", "Ge", "Ge", "Ge", "Ge", "Ge", "Ge", "Ge", "Ge", "Ge", "Ge", "Ge", "Ge", "Ge", "Ge", "Ge", "Ge", "Ge", "Ge", "Ge", "Ge", "Ge", "Ge", "Ge", "Ge", "Ge", "Ge", "Ge", "Ge", "Ge", "Ge", "Ge", "Ge", "Ge", "Ge", "Ge", "Ge", "Ge", "Ge", "Sc", "Ga", "Ga", "Sc", "Sc", "Ga", "Ga", "Ga", "Ga", "Sc", "Sc", "Ga", "Ga", "Ga", "Ga", "Ga", "Ga", "Ga", "Ga", "Sc", "Sc", "Ga", "Ga", "Ga", "Ga"], "cartesian_positions_angstrom": [[2.014, 4.194, -17.295], [-1.995, 4.193, -17.296], [1.967, 7.038, -17.254], [-1.953, 7.038, -17.253], [0.01, 11.257, -15.999], [0.012, 5.485, -15.949], [0.009, 8.558, -15.864], [0.009, 2.812, -15.834], [-2.033, 4.28, -14.397], [2.047, 4.277, -14.395], [2.714, 6.99, -14.086], [-2.701, 6.991, -14.086], [0.007, 6.962, -13.577], [0.006, 10.041, -12.278], [0.006, 4.411, -12.189], [1.97, 2.798, -12.04], [-1.96, 2.801, -12.042], [0.004, 11.28, -10.11], [0.004, 5.687, -10.072], [-2.031, 7.081, -10.025], [2.039, 7.082, -10.026], [0.001, 4.277, -8.043], [0.001, 9.929, -8.043], [1.997, 2.843, -8.023], [-1.996, 2.844, -8.023], [-2.007, 7.095, -6.02], [2.007, 7.095, -6.02], [-4.013, 5.676, -6.02], [0.0, 5.676, -6.02], [0.0, 9.932, -4.013], [0.0, 4.257, -4.013], [-2.007, 8.514, -4.013], [-2.007, 2.838, -4.013], [-2.007, 7.095, -2.007], [2.007, 7.095, -2.007], [-4.013, 5.676, -2.007], [0.0, 5.676, -2.007], [0.0, 9.932, 0.0], [0.0, 4.257, 0.0], [-2.007, 8.514, 0.0], [-2.007, 2.838, 0.0], [-2.007, 7.095, 2.007], [2.007, 7.095, 2.007], [-4.013, 5.676, 2.007], [0.0, 5.676, 2.007], [0.0, 9.932, 4.013], [0.0, 4.257, 4.013], [-2.007, 8.514, 4.013], [-2.007, 2.838, 4.013], [-2.007, 7.095, 6.02], [2.007, 7.095, 6.02], [-4.013, 5.676, 6.02], [0.0, 5.676, 6.02], [-1.998, 2.843, 8.021], [1.994, 2.842, 8.022], [-0.003, 9.926, 8.041], [-0.002, 4.276, 8.043], [-2.04, 7.076, 10.021], [2.033, 7.077, 10.02], [-0.004, 5.686, 10.072], [-0.004, 11.275, 10.109], [-1.967, 2.798, 12.032], [1.957, 2.796, 12.033], [-0.003, 4.403, 12.182], [-0.005, 10.026, 12.269], [-0.004, 6.95, 13.573], [2.702, 6.986, 14.084], [-2.708, 6.986, 14.08], [-2.045, 4.271, 14.394], [2.04, 4.269, 14.395], [0.001, 2.8, 15.827], [0.002, 8.546, 15.859], [-0.0, 5.475, 15.948], [-0.001, 11.249, 15.995], [-1.96, 7.029, 17.247], [1.959, 7.029, 17.25], [-2.004, 4.185, 17.29], [2.007, 4.186, 17.291], [0.001, 2.765, 18.686], [0.0, 8.459, 18.73], [0.002, 11.307, 18.744], [0.001, 5.598, 18.746], [2.01, 7.015, 20.19], [-2.004, 7.015, 20.189], [2.006, 4.172, 20.191], [-2.006, 4.172, 20.192], [0.002, 11.272, 21.635], [0.002, 5.63, 21.637], [0.003, 8.442, 21.694], [0.003, 2.784, 21.652]]}, "structure_relaxed_in_r2scan": {"lattice_angstrom": [[4.013, 5.676, 0.0], [-4.013, 5.676, 0.0], [-0.002, 5.611, 40.247]], "species": ["Ga", "Ga", "Sc", "Sc", "Ga", "Ga", "Ga", "Ga", "Sc", "Sc", "Ga", "Ga", "Sc", "Ge", "Ge", "Ge", "Ge", "Ge", "Ge", "Ge", "Ge", "Ge", "Ge", "Ge", "Ge", "Ge", "Ge", "Ge", "Ge", "Ge", "Ge", "Ge", "Ge", "Ge", "Ge", "Ge", "Ge", "Ge", "Ge", "Ge", "Ge", "Ge", "Ge", "Ge", "Ge", "Ge", "Ge", "Ge", "Ge", "Ge", "Ge", "Ge", "Ge", "Ge", "Ge", "Ge", "Ge", "Ge", "Ge", "Ge", "Ge", "Ge", "Ge", "Ge", "Ge", "Sc", "Ga", "Ga", "Sc", "Sc", "Ga", "Ga", "Ga", "Ga", "Sc", "Sc", "Ga", "Ga", "Ga", "Ga", "Ga", "Ga", "Ga", "Ga", "Sc", "Sc", "Ga", "Ga", "Ga", "Ga"], "cartesian_positions_angstrom": [[2.005, 4.356, -17.194], [-2.0, 4.356, -17.194], [2.004, 7.213, -17.2], [-2.0, 7.213, -17.2], [0.002, 11.393, -15.848], [0.002, 5.703, -15.791], [0.002, 8.589, -15.692], [0.001, 2.911, -15.717], [-2.031, 4.352, -14.337], [2.034, 4.352, -14.337], [2.561, 7.1, -14.122], [-2.555, 7.1, -14.124], [0.002, 7.066, -13.244], [0.001, 10.083, -12.222], [0.001, 4.442, -12.13], [1.957, 2.865, -11.95], [-1.954, 2.866, -11.95], [0.0, 11.266, -10.061], [0.001, 5.687, -10.01], [-2.045, 7.067, -9.995], [2.046, 7.067, -9.995], [0.001, 4.256, -8.015], [0.001, 9.923, -8.022], [2.006, 2.839, -8.011], [-2.004, 2.84, -8.011], [-2.007, 7.095, -6.02], [2.007, 7.095, -6.02], [-4.013, 5.676, -6.02], [0.0, 5.676, -6.02], [0.0, 9.932, -4.013], [0.0, 4.257, -4.013], [-2.007, 8.514, -4.013], [-2.007, 2.838, -4.013], [-2.007, 7.095, -2.007], [2.007, 7.095, -2.007], [-4.013, 5.676, -2.007], [0.0, 5.676, -2.007], [0.0, 9.932, 0.0], [0.0, 4.257, 0.0], [-2.007, 8.514, 0.0], [-2.007, 2.838, 0.0], [-2.007, 7.095, 2.007], [2.007, 7.095, 2.007], [-4.013, 5.676, 2.007], [0.0, 5.676, 2.007], [0.0, 9.932, 4.013], [0.0, 4.257, 4.013], [-2.007, 8.514, 4.013], [-2.007, 2.838, 4.013], [-2.007, 7.095, 6.02], [2.007, 7.095, 6.02], [-4.013, 5.676, 6.02], [0.0, 5.676, 6.02], [-2.005, 2.832, 8.016], [2.006, 2.832, 8.016], [0.0, 9.919, 8.023], [0.0, 4.25, 8.016], [-2.045, 7.052, 9.999], [2.045, 7.053, 10.0], [0.0, 5.67, 10.018], [0.0, 11.251, 10.071], [-1.957, 2.84, 11.96], [1.957, 2.839, 11.96], [-0.0, 4.418, 12.139], [-0.001, 10.061, 12.232], [0.0, 7.034, 13.263], [2.567, 7.06, 14.126], [-2.564, 7.06, 14.128], [-2.034, 4.314, 14.35], [2.033, 4.314, 14.35], [-0.0, 2.868, 15.731], [-0.0, 8.547, 15.707], [-0.0, 5.657, 15.806], [-0.0, 11.349, 15.863], [-2.003, 7.162, 17.213], [2.002, 7.162, 17.213], [-2.003, 4.305, 17.208], [2.003, 4.305, 17.208], [-0.0, 2.892, 18.683], [0.0, 8.576, 18.673], [0.0, 11.395, 18.663], [0.0, 5.701, 18.67], [2.006, 7.151, 20.131], [-2.006, 7.151, 20.131], [2.007, 4.308, 20.131], [-2.007, 4.308, 20.131], [0.0, 11.369, 21.594], [0.0, 5.712, 21.601], [0.0, 8.56, 21.579], [0.0, 2.894, 21.59]]}}, {"contact_face": "(110)", "contact_strains_percent": [-1.4, -1.4], "area_angstrom2": 68.3, "formula": "Ga37Ge78Sc19", "electron_barrier_eV": 0.38, "hole_barrier_eV": 0.27, "interface_energy_J_per_m2": 0.42, "k_mesh": [4, 4, 1], "largest_force_eV_per_angstrom": 0.051, "relaxation_settled": true, "thickest_mixed_layer_angstrom": 0.0, "contact_atoms": 56, "contact_atoms_over_3.6_angstrom_from_the_semiconductors": 42, "structure_from_the_learned_potential": {"lattice_angstrom": [[4.013, 5.676, 0.0], [-8.027, 5.676, 0.0], [1.333, 1.921, 40.528]], "species": ["Ga", "Ga", "Ga", "Sc", "Sc", "Sc", "Ga", "Ga", "Ga", "Ga", "Ga", "Ga", "Ga", "Ga", "Sc", "Sc", "Sc", "Sc", "Sc", "Ge", "Ge", "Ge", "Ge", "Ge", "Ge", "Ge", "Ge", "Ge", "Ge", "Ge", "Ge", "Ge", "Ge", "Ge", "Ge", "Ge", "Ge", "Ge", "Ge", "Ge", "Ge", "Ge", "Ge", "Ge", "Ge", "Ge", "Ge", "Ge", "Ge", "Ge", "Ge", "Ge", "Ge", "Ge", "Ge", "Ge", "Ge", "Ge", "Ge", "Ge", "Ge", "Ge", "Ge", "Ge", "Ge", "Ge", "Ge", "Ge", "Ge", "Ge", "Ge", "Ge", "Ge", "Ge", "Ge", "Ge", "Ge", "Ge", "Ge", "Ge", "Ge", "Ge", "Ge", "Ge", "Ge", "Ge", "Ge", "Ge", "Ge", "Ge", "Ge", "Ge", "Ge", "Ge", "Ge", "Ge", "Ge", "Sc", "Sc", "Sc", "Sc", "Sc", "Ga", "Ga", "Ga", "Ga", "Ga", "Ga", "Ga", "Ga", "Sc", "Sc", "Sc", "Ga", "Ga", "Ga", "Ga", "Ga", "Ga", "Ga", "Ga", "Ga", "Ga", "Ga", "Ga", "Sc", "Sc", "Sc", "Ga", "Ga", "Ga", "Ga", "Ga", "Ga"], "cartesian_positions_angstrom": [[-3.656, 8.162, -17.368], [-2.341, 4.503, -17.37], [3.017, 6.336, -17.359], [0.349, 5.439, -17.418], [-6.354, 7.217, -17.391], [-1.0, 9.178, -17.278], [-3.136, 10.484, -16.008], [-2.891, 2.172, -15.996], [2.396, 3.956, -15.988], [-0.377, 3.038, -15.981], [-4.263, 5.884, -15.942], [-1.703, 6.788, -15.918], [0.526, 5.02, -14.564], [-6.528, 7.692, -14.52], [-3.678, 8.202, -14.443], [-2.323, 4.463, -14.442], [3.023, 6.343, -14.437], [-5.753, 5.238, -13.704], [-0.248, 7.43, -13.642], [-4.088, 10.234, -12.201], [-1.915, 2.53, -12.194], [-0.055, 4.269, -12.183], [-5.959, 8.521, -12.174], [-2.143, 8.553, -12.069], [-3.864, 4.212, -12.071], [-6.001, 7.08, -10.112], [-0.016, 5.697, -10.109], [-3.988, 5.632, -10.043], [-2.03, 7.14, -10.039], [-4.015, 11.343, -10.012], [-1.994, 1.425, -10.007], [-6.017, 8.495, -8.068], [0.003, 4.276, -8.07], [-2.004, 2.852, -8.016], [-2.005, 8.518, -8.011], [-4.011, 9.921, -8.017], [-4.011, 4.255, -8.013], [-2.007, 7.095, -6.02], [-6.02, 7.095, -6.02], [2.007, 7.095, -6.02], [-4.013, 5.676, -6.02], [-8.027, 5.676, -6.02], [0.0, 5.676, -6.02], [-4.013, 4.257, -4.013], [-4.013, 9.932, -4.013], [0.0, 4.257, -4.013], [-2.007, 8.514, -4.013], [-6.02, 8.514, -4.013], [-2.007, 2.838, -4.013], [-2.007, 7.095, -2.007], [-6.02, 7.095, -2.007], [2.007, 7.095, -2.007], [-4.013, 5.676, -2.007], [-8.027, 5.676, -2.007], [0.0, 5.676, -2.007], [-4.013, 4.257, 0.0], [-4.013, 9.932, 0.0], [0.0, 4.257, 0.0], [-2.007, 8.514, 0.0], [-6.02, 8.514, 0.0], [-2.007, 2.838, 0.0], [-2.007, 7.095, 2.007], [-6.02, 7.095, 2.007], [2.007, 7.095, 2.007], [-4.013, 5.676, 2.007], [-8.027, 5.676, 2.007], [0.0, 5.676, 2.007], [-4.013, 4.257, 4.013], [-4.013, 9.932, 4.013], [0.0, 4.257, 4.013], [-2.007, 8.514, 4.013], [-6.02, 8.514, 4.013], [-2.007, 2.838, 4.013], [-2.007, 7.095, 6.02], [-6.02, 7.095, 6.02], [2.007, 7.095, 6.02], [-4.013, 5.676, 6.02], [-8.027, 5.676, 6.02], [0.0, 5.676, 6.02], [-4.014, 9.93, 8.014], [0.001, 4.243, 8.017], [2.006, 2.84, 8.013], [-2.008, 8.526, 8.015], [-4.015, 4.274, 8.069], [-2.007, 2.82, 8.069], [-0.011, 5.669, 10.011], [-2.003, 7.1, 10.006], [-3.992, 11.305, 10.046], [-6.046, 7.134, 10.041], [-4.032, 5.689, 10.113], [2.021, 7.075, 10.11], [-3.876, 9.873, 12.064], [1.86, 2.875, 12.065], [-1.951, 2.839, 12.173], [-4.076, 4.257, 12.179], [-1.926, 8.205, 12.189], [-0.085, 4.556, 12.193], [-4.273, 7.47, 13.665], [2.264, 5.266, 13.682], [-1.003, 6.368, 14.433], [0.322, 2.562, 14.438], [-2.338, 10.167, 14.441], [-2.521, 2.029, 14.53], [-3.501, 5.045, 14.544], [-5.739, 6.818, 15.918], [-0.271, 0.239, 15.931], [-0.377, 8.748, 15.973], [-1.628, 3.99, 15.973], [0.877, 4.843, 16.003], [-2.885, 7.884, 15.998], [-5.016, 9.199, 17.273], [1.662, 7.252, 17.394], [-3.676, 5.476, 17.404], [-1.007, 6.37, 17.354], [-6.363, 4.536, 17.362], [0.346, 2.52, 17.364], [3.691, 5.866, 18.787], [-1.654, 3.99, 18.764], [-3.014, 7.824, 18.812], [1.003, 4.895, 18.804], [-0.331, 8.746, 18.785], [-5.702, 6.863, 18.791], [1.673, 7.307, 20.255], [-3.668, 5.422, 20.286], [-5.026, 9.197, 20.242], [-0.995, 6.376, 20.241], [-2.342, 10.146, 20.262], [0.319, 2.566, 20.286], [0.994, 4.95, 21.749], [-0.343, 8.758, 21.735], [-5.678, 6.801, 21.706], [-1.666, 4.05, 21.725], [-2.985, 7.759, 21.738], [3.69, 5.867, 21.748]]}, "structure_relaxed_in_r2scan": {"lattice_angstrom": [[4.013, 5.676, 0.0], [-8.027, 5.676, 0.0], [1.323, 1.92, 40.498]], "species": ["Ga", "Ga", "Ga", "Sc", "Sc", "Sc", "Ga", "Ga", "Ga", "Ga", "Ga", "Ga", "Ga", "Ga", "Sc", "Sc", "Sc", "Sc", "Sc", "Ge", "Ge", "Ge", "Ge", "Ge", "Ge", "Ge", "Ge", "Ge", "Ge", "Ge", "Ge", "Ge", "Ge", "Ge", "Ge", "Ge", "Ge", "Ge", "Ge", "Ge", "Ge", "Ge", "Ge", "Ge", "Ge", "Ge", "Ge", "Ge", "Ge", "Ge", "Ge", "Ge", "Ge", "Ge", "Ge", "Ge", "Ge", "Ge", "Ge", "Ge", "Ge", "Ge", "Ge", "Ge", "Ge", "Ge", "Ge", "Ge", "Ge", "Ge", "Ge", "Ge", "Ge", "Ge", "Ge", "Ge", "Ge", "Ge", "Ge", "Ge", "Ge", "Ge", "Ge", "Ge", "Ge", "Ge", "Ge", "Ge", "Ge", "Ge", "Ge", "Ge", "Ge", "Ge", "Ge", "Ge", "Ge", "Sc", "Sc", "Sc", "Sc", "Sc", "Ga", "Ga", "Ga", "Ga", "Ga", "Ga", "Ga", "Ga", "Sc", "Sc", "Sc", "Ga", "Ga", "Ga", "Ga", "Ga", "Ga", "Ga", "Ga", "Ga", "Ga", "Ga", "Ga", "Sc", "Sc", "Sc", "Ga", "Ga", "Ga", "Ga", "Ga", "Ga"], "cartesian_positions_angstrom": [[-3.654, 8.186, -17.344], [-2.341, 4.502, -17.337], [3.021, 6.343, -17.338], [0.344, 5.425, -17.4], [-6.337, 7.252, -17.379], [-0.992, 9.188, -17.268], [-3.117, 10.504, -15.995], [-2.896, 2.176, -15.984], [2.362, 3.966, -15.933], [-0.341, 3.054, -15.935], [-4.262, 5.884, -15.881], [-1.714, 6.812, -15.877], [0.526, 5.102, -14.524], [-6.528, 7.619, -14.505], [-3.728, 8.252, -14.438], [-2.279, 4.446, -14.428], [3.024, 6.352, -14.464], [-5.75, 5.192, -13.678], [-0.244, 7.504, -13.632], [-4.088, 10.252, -12.194], [-1.923, 2.507, -12.184], [-0.063, 4.246, -12.178], [-5.954, 8.526, -12.172], [-2.158, 8.552, -12.039], [-3.851, 4.208, -12.038], [-6.003, 7.092, -10.107], [-0.012, 5.675, -10.105], [-3.992, 5.64, -10.028], [-2.027, 7.121, -10.028], [-4.011, 11.347, -10.003], [-1.999, 1.41, -9.999], [-6.018, 8.495, -8.056], [0.002, 4.268, -8.056], [-2.005, 2.847, -8.015], [-2.005, 8.515, -8.01], [-4.013, 9.919, -8.015], [-4.012, 4.253, -8.008], [-2.007, 7.095, -6.02], [-6.02, 7.095, -6.02], [2.007, 7.095, -6.02], [-4.013, 5.676, -6.02], [-8.027, 5.676, -6.02], [0.0, 5.676, -6.02], [-4.013, 4.257, -4.013], [-4.013, 9.932, -4.013], [0.0, 4.257, -4.013], [-2.007, 8.514, -4.013], [-6.02, 8.514, -4.013], [-2.007, 2.838, -4.013], [-2.007, 7.095, -2.007], [-6.02, 7.095, -2.007], [2.007, 7.095, -2.007], [-4.013, 5.676, -2.007], [-8.027, 5.676, -2.007], [0.0, 5.676, -2.007], [-4.013, 4.257, 0.0], [-4.013, 9.932, 0.0], [0.0, 4.257, 0.0], [-2.007, 8.514, 0.0], [-6.02, 8.514, 0.0], [-2.007, 2.838, 0.0], [-2.007, 7.095, 2.007], [-6.02, 7.095, 2.007], [2.007, 7.095, 2.007], [-4.013, 5.676, 2.007], [-8.027, 5.676, 2.007], [0.0, 5.676, 2.007], [-4.013, 4.257, 4.013], [-4.013, 9.932, 4.013], [0.0, 4.257, 4.013], [-2.007, 8.514, 4.013], [-6.02, 8.514, 4.013], [-2.007, 2.838, 4.013], [-2.007, 7.095, 6.02], [-6.02, 7.095, 6.02], [2.007, 7.095, 6.02], [-4.013, 5.676, 6.02], [-8.027, 5.676, 6.02], [0.0, 5.676, 6.02], [-4.014, 9.929, 8.01], [-0.001, 4.245, 8.015], [2.006, 2.839, 8.009], [-2.006, 8.523, 8.016], [-4.014, 4.27, 8.055], [-2.006, 2.822, 8.058], [-0.001, 5.675, 10.003], [-2.003, 7.088, 10.0], [-3.992, 11.316, 10.031], [-6.04, 7.121, 10.024], [-4.028, 5.674, 10.104], [2.022, 7.092, 10.108], [-3.855, 9.879, 12.041], [1.852, 2.87, 12.036], [-1.944, 2.847, 12.178], [-4.08, 4.243, 12.174], [-1.924, 8.181, 12.189], [-0.073, 4.572, 12.191], [-4.269, 7.517, 13.648], [2.267, 5.193, 13.673], [-1.001, 6.367, 14.467], [0.282, 2.59, 14.428], [-2.281, 10.135, 14.444], [-2.516, 1.942, 14.51], [-3.493, 5.106, 14.521], [-5.747, 6.832, 15.875], [-0.268, 0.228, 15.892], [-0.343, 8.744, 15.933], [-1.658, 3.981, 15.94], [0.889, 4.852, 16.001], [-2.902, 7.878, 15.987], [-5.014, 9.202, 17.272], [1.674, 7.279, 17.394], [-3.684, 5.456, 17.392], [-1.005, 6.366, 17.34], [-6.363, 4.52, 17.347], [0.35, 2.528, 17.342], [3.692, 5.862, 18.786], [-1.661, 3.986, 18.781], [-3.016, 7.812, 18.811], [0.999, 4.907, 18.797], [-0.331, 8.76, 18.798], [-5.696, 6.867, 18.784], [1.673, 7.313, 20.248], [-3.682, 5.431, 20.283], [-5.011, 9.194, 20.223], [-0.993, 6.385, 20.24], [-2.34, 10.152, 20.25], [0.325, 2.566, 20.265], [0.993, 4.961, 21.722], [-0.35, 8.765, 21.721], [-5.68, 6.816, 21.693], [-1.671, 4.044, 21.706], [-3.001, 7.762, 21.72], [3.676, 5.865, 21.706]]}}, {"contact_face": "(100)", "contact_strains_percent": [4.5, -1.4], "area_angstrom2": 68.3, "formula": "Ga37Ge78Sc16", "electron_barrier_eV": 0.7, "hole_barrier_eV": -0.05, "interface_energy_J_per_m2": 0.52, "rough_electron_barriers_at_the_semiconductors_upper_and_lower_faces_from_the_field_in_its_middle_eV": [0.64, 0.76], "k_mesh": [6, 2, 1], "largest_force_eV_per_angstrom": 0.088, "relaxation_settled": true, "thickest_mixed_layer_angstrom": 0.0, "contact_atoms": 53, "contact_atoms_over_3.6_angstrom_from_the_semiconductors": 40, "structure_from_the_learned_potential": {"lattice_angstrom": [[0.0, 5.676, 0.0], [-12.04, 0.0, 0.0], [-2.011, -0.011, 40.494]], "species": ["Ga", "Ga", "Ga", "Ga", "Ga", "Ga", "Ga", "Ga", "Sc", "Sc", "Sc", "Sc", "Ga", "Ga", "Ge", "Ge", "Ge", "Ge", "Ge", "Ge", "Ge", "Ge", "Ge", "Ge", "Ge", "Ge", "Ge", "Ge", "Ge", "Ge", "Ge", "Ge", "Ge", "Ge", "Ge", "Ge", "Ge", "Ge", "Ge", "Ge", "Ge", "Ge", "Ge", "Ge", "Ge", "Ge", "Ge", "Ge", "Ge", "Ge", "Ge", "Ge", "Ge", "Ge", "Ge", "Ge", "Ge", "Ge", "Ge", "Ge", "Ge", "Ge", "Ge", "Ge", "Ge", "Ge", "Ge", "Ge", "Ge", "Ge", "Ge", "Ge", "Ge", "Ge", "Ge", "Ge", "Ge", "Ge", "Ge", "Ge", "Ge", "Ge", "Ge", "Ge", "Ge", "Ge", "Ge", "Ge", "Ge", "Ge", "Ge", "Ge", "Ga", "Ga", "Sc", "Sc", "Sc", "Sc", "Ga", "Ga", "Ga", "Ga", "Ga", "Ga", "Ga", "Ga", "Ga", "Ga", "Ga", "Ga", "Ga", "Sc", "Sc", "Sc", "Sc", "Ga", "Ga", "Ga", "Ga", "Ga", "Ga", "Ga", "Ga", "Ga", "Ga", "Ga", "Ga", "Sc", "Sc", "Sc", "Sc"], "cartesian_positions_angstrom": [[-3.741, 4.951, -16.218], [-0.266, 4.943, -16.229], [-9.778, 2.177, -16.227], [-6.29, 2.162, -16.215], [-0.472, 2.243, -16.046], [-6.494, 4.872, -16.038], [-9.558, 4.882, -16.039], [-3.555, 2.246, -16.042], [-8.034, 3.023, -14.245], [-2.003, 4.085, -14.245], [-11.044, 0.724, -14.073], [-5.018, 0.714, -14.065], [-2.012, 1.214, -14.078], [-8.028, 0.218, -14.059], [-11.99, 4.354, -12.216], [-5.975, 2.748, -12.212], [-10.07, 2.751, -12.211], [-4.053, 4.351, -12.214], [-8.015, 4.317, -11.964], [-2.001, 2.782, -11.968], [-6.0, 1.458, -10.097], [-10.047, 1.456, -10.1], [-12.019, 5.644, -10.1], [-4.031, 5.642, -10.1], [-2.005, 1.37, -9.982], [-8.023, 0.052, -9.978], [-10.042, 2.827, -8.047], [-6.008, 2.829, -8.046], [-12.031, 4.271, -8.049], [-4.017, 4.271, -8.048], [-2.005, 2.852, -8.02], [-8.025, 4.243, -8.019], [-2.007, 1.419, -6.02], [-10.033, 1.419, -6.02], [-6.02, 1.419, -6.02], [0.0, 0.0, -6.02], [-8.027, 0.0, -6.02], [-4.013, 0.0, -6.02], [0.0, 4.257, -4.013], [-8.027, 4.257, -4.013], [-4.013, 4.257, -4.013], [-10.033, 2.838, -4.013], [-6.02, 2.838, -4.013], [-2.007, 2.838, -4.013], [-10.033, 1.419, -2.007], [-6.02, 1.419, -2.007], [-2.007, 1.419, -2.007], [-8.027, 0.0, -2.007], [-4.013, 0.0, -2.007], [0.0, 0.0, -2.007], [-8.027, 4.257, 0.0], [-4.013, 4.257, 0.0], [0.0, 4.257, 0.0], [-6.02, 2.838, 0.0], [-2.007, 2.838, 0.0], [-10.033, 2.838, 0.0], [-6.02, 1.419, 2.007], [-2.007, 1.419, 2.007], [-10.033, 1.419, 2.007], [-4.013, 0.0, 2.007], [0.0, 0.0, 2.007], [-8.027, 0.0, 2.007], [-4.013, 4.257, 4.013], [0.0, 4.257, 4.013], [-8.027, 4.257, 4.013], [-2.007, 2.838, 4.013], [-10.033, 2.838, 4.013], [-6.02, 2.838, 4.013], [-2.007, 1.419, 6.02], [-10.033, 1.419, 6.02], [-6.02, 1.419, 6.02], [0.0, 0.0, 6.02], [-8.027, 0.0, 6.02], [-4.013, 0.0, 6.02], [-4.029, 4.236, 8.014], [-10.022, 2.856, 8.016], [-0.003, 4.262, 8.042], [-2.007, 2.831, 8.042], [-8.014, 4.276, 8.053], [-6.037, 2.816, 8.053], [-4.046, 0.023, 9.986], [-10.006, 1.39, 9.985], [0.001, 5.68, 10.063], [-2.015, 1.412, 10.062], [-6.046, 1.457, 10.117], [-8.007, 5.63, 10.12], [-4.053, 4.317, 11.993], [-10.0, 2.771, 11.992], [-1.987, 2.747, 12.142], [-0.03, 4.345, 12.144], [-6.067, 2.726, 12.25], [-7.984, 4.359, 12.256], [-4.054, 0.308, 14.059], [-10.005, 1.107, 14.067], [-7.034, 0.71, 14.136], [-1.01, 0.714, 14.213], [-10.095, 3.981, 14.312], [-3.97, 3.107, 14.316], [-1.01, 3.552, 14.528], [-5.539, 4.903, 16.106], [-8.517, 2.202, 16.11], [-2.587, 4.979, 16.196], [-11.483, 2.126, 16.201], [-5.721, 2.162, 16.268], [-8.354, 4.938, 16.271], [-11.61, 5.038, 16.374], [-2.436, 2.068, 16.375], [-1.011, 3.548, 18.3], [-9.969, 0.745, 18.161], [-7.031, 3.547, 18.314], [-4.092, 0.677, 18.157], [-1.01, 0.708, 18.351], [-10.032, 3.58, 18.264], [-7.032, 0.708, 18.311], [-4.031, 3.515, 18.258], [-11.487, 2.114, 20.255], [-8.597, 4.988, 20.329], [-5.472, 2.114, 20.325], [-2.586, 4.99, 20.253], [-2.565, 2.134, 20.331], [-11.48, 4.976, 20.336], [-8.558, 2.13, 20.259], [-5.488, 4.976, 20.257], [-1.008, 3.547, 22.223], [-10.04, 0.653, 22.59], [-7.032, 3.547, 22.243], [-4.022, 0.763, 22.586], [-1.012, 0.708, 22.23], [-10.034, 3.488, 22.328], [-7.028, 0.707, 22.238], [-4.026, 3.603, 22.323]]}, "structure_relaxed_in_r2scan": {"lattice_angstrom": [[0.0, 5.676, 0.0], [-12.04, 0.0, 0.0], [-2.012, -0.009, 40.439]], "species": ["Ga", "Ga", "Ga", "Ga", "Ga", "Ga", "Ga", "Ga", "Sc", "Sc", "Sc", "Sc", "Ga", "Ga", "Ge", "Ge", "Ge", "Ge", "Ge", "Ge", "Ge", "Ge", "Ge", "Ge", "Ge", "Ge", "Ge", "Ge", "Ge", "Ge", "Ge", "Ge", "Ge", "Ge", "Ge", "Ge", "Ge", "Ge", "Ge", "Ge", "Ge", "Ge", "Ge", "Ge", "Ge", "Ge", "Ge", "Ge", "Ge", "Ge", "Ge", "Ge", "Ge", "Ge", "Ge", "Ge", "Ge", "Ge", "Ge", "Ge", "Ge", "Ge", "Ge", "Ge", "Ge", "Ge", "Ge", "Ge", "Ge", "Ge", "Ge", "Ge", "Ge", "Ge", "Ge", "Ge", "Ge", "Ge", "Ge", "Ge", "Ge", "Ge", "Ge", "Ge", "Ge", "Ge", "Ge", "Ge", "Ge", "Ge", "Ge", "Ge", "Ga", "Ga", "Sc", "Sc", "Sc", "Sc", "Ga", "Ga", "Ga", "Ga", "Ga", "Ga", "Ga", "Ga", "Ga", "Ga", "Ga", "Ga", "Ga", "Sc", "Sc", "Sc", "Sc", "Ga", "Ga", "Ga", "Ga", "Ga", "Ga", "Ga", "Ga", "Ga", "Ga", "Ga", "Ga", "Sc", "Sc", "Sc", "Sc"], "cartesian_positions_angstrom": [[-3.706, 4.956, -16.205], [-0.291, 4.936, -16.222], [-9.747, 2.176, -16.221], [-6.324, 2.154, -16.204], [-0.488, 2.246, -16.079], [-6.495, 4.857, -16.051], [-9.549, 4.866, -16.076], [-3.536, 2.253, -16.054], [-8.037, 3.024, -14.266], [-1.996, 4.078, -14.265], [-11.039, 0.718, -14.131], [-5.017, 0.714, -14.117], [-2.001, 1.209, -14.043], [-8.035, 0.218, -14.033], [-11.968, 4.396, -12.193], [-5.956, 2.698, -12.194], [-10.101, 2.7, -12.19], [-4.078, 4.396, -12.197], [-8.025, 4.246, -11.936], [-2.006, 2.85, -11.938], [-6.004, 1.445, -10.066], [-10.048, 1.445, -10.066], [-12.024, 5.648, -10.067], [-4.026, 5.648, -10.068], [-2.005, 1.385, -9.985], [-8.026, 0.034, -9.983], [-10.036, 2.832, -8.033], [-6.015, 2.831, -8.033], [-12.035, 4.263, -8.033], [-4.017, 4.263, -8.033], [-2.006, 2.851, -8.012], [-8.026, 4.243, -8.01], [-2.007, 1.419, -6.02], [-10.033, 1.419, -6.02], [-6.02, 1.419, -6.02], [0.0, 0.0, -6.02], [-8.027, 0.0, -6.02], [-4.013, 0.0, -6.02], [0.0, 4.257, -4.013], [-8.027, 4.257, -4.013], [-4.013, 4.257, -4.013], [-10.033, 2.838, -4.013], [-6.02, 2.838, -4.013], [-2.007, 2.838, -4.013], [-10.033, 1.419, -2.007], [-6.02, 1.419, -2.007], [-2.007, 1.419, -2.007], [-8.027, 0.0, -2.007], [-4.013, 0.0, -2.007], [0.0, 0.0, -2.007], [-8.027, 4.257, 0.0], [-4.013, 4.257, 0.0], [0.0, 4.257, 0.0], [-6.02, 2.838, 0.0], [-2.007, 2.838, 0.0], [-10.033, 2.838, 0.0], [-6.02, 1.419, 2.007], [-2.007, 1.419, 2.007], [-10.033, 1.419, 2.007], [-4.013, 0.0, 2.007], [0.0, 0.0, 2.007], [-8.027, 0.0, 2.007], [-4.013, 4.257, 4.013], [0.0, 4.257, 4.013], [-8.027, 4.257, 4.013], [-2.007, 2.838, 4.013], [-10.033, 2.838, 4.013], [-6.02, 2.838, 4.013], [-2.007, 1.419, 6.02], [-10.033, 1.419, 6.02], [-6.02, 1.419, 6.02], [0.0, 0.0, 6.02], [-8.027, 0.0, 6.02], [-4.013, 0.0, 6.02], [-4.025, 4.237, 8.012], [-10.024, 2.856, 8.013], [-0.001, 4.259, 8.037], [-2.008, 2.834, 8.037], [-8.018, 4.271, 8.042], [-6.031, 2.822, 8.043], [-4.045, 0.011, 9.995], [-10.006, 1.404, 9.995], [0.005, 5.688, 10.046], [-2.016, 1.404, 10.045], [-6.042, 1.454, 10.095], [-8.009, 5.637, 10.096], [-4.05, 4.261, 11.974], [-10.002, 2.83, 11.976], [-1.966, 2.709, 12.144], [-0.048, 4.381, 12.144], [-6.093, 2.68, 12.25], [-7.959, 4.411, 12.251], [-4.047, 0.355, 14.039], [-10.009, 1.06, 14.043], [-7.027, 0.71, 14.177], [-1.008, 0.709, 14.263], [-10.094, 3.942, 14.343], [-3.962, 3.15, 14.342], [-1.008, 3.546, 14.559], [-5.533, 4.897, 16.122], [-8.526, 2.197, 16.124], [-2.581, 4.96, 16.243], [-11.471, 2.135, 16.243], [-5.671, 2.144, 16.261], [-8.383, 4.951, 16.259], [-11.58, 5.06, 16.347], [-2.481, 2.034, 16.347], [-1.009, 3.547, 18.22], [-9.965, 0.743, 18.145], [-7.029, 3.547, 18.248], [-4.094, 0.676, 18.144], [-1.008, 0.711, 18.317], [-10.036, 3.584, 18.271], [-7.03, 0.71, 18.258], [-4.021, 3.512, 18.272], [-11.49, 2.094, 20.249], [-8.563, 4.991, 20.286], [-5.494, 2.104, 20.286], [-2.564, 5.0, 20.247], [-2.528, 2.136, 20.287], [-11.533, 4.958, 20.288], [-8.531, 2.124, 20.246], [-5.529, 4.97, 20.245], [-1.009, 3.547, 22.225], [-10.041, 0.675, 22.582], [-7.03, 3.547, 22.245], [-4.018, 0.746, 22.578], [-1.01, 0.709, 22.203], [-10.023, 3.503, 22.242], [-7.028, 0.709, 22.228], [-4.036, 3.594, 22.24]]}}], "notes_on_the_results": {"notes": ["at electron barriers under 0.28 eV the Fermi level is inside r²SCAN's own conduction band, whose electrons may hold the barrier up", "at hole barriers under 0.02 eV the Fermi level is inside r²SCAN's own valence band, whose holes may hold the barrier up", "the search could add or remove atoms at the chemical potentials given, as if from a reservoir, and the interface energy includes what that gained; had the two crystals been their only source, with pure elements left over, the same cells would give 1.04 J/m², or less if those elements reacted in turn"]}, "run_times": ["structure search with the learned potential PET-MAD, 3 runs (90 to 134 atoms): 539 to 754 s each on 16 vCPUs (AMD EPYC).", "r²SCAN relaxation in our DFT code, 3 runs (90 to 134 atoms): 103 to 218 s each on 16 vCPUs (AMD EPYC, Intel Xeon).", "r²SCAN single point in our DFT code (90 atoms): 179 s on 16 vCPUs (AMD EPYC).", "r²SCAN single point in our DFT code (134 atoms): 109 s on 60 vCPUs (AMD EPYC).", "r²SCAN single point in our DFT code (131 atoms): 160 s on 16 vCPUs (AMD EPYC)."]}